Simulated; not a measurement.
{"formula": "LiMn(SO4)(OH)", "space_group": "P2_1/c", "property": "magnetic ordering temperature, exchange couplings and magnons", "method": {"name": "r²SCAN+U (U = 1.7 eV on Mn) fit to collinear orders' energies, with a classical Monte Carlo", "program": "The DFT code and UppASD 6.0.2", "known_error": "On oxides and fluorides with a U it was mostly too low, and came within a quarter of the measured ordering temperature for 7 of 9 in our first test but only 1 of 11 in a second, where it gave 0.1 to 2 times the measured one, and it was far too high for a ferromagnetic iodide."}, "notes": ["These values belong to the calculated collinear order, which may well not be the real one, and another order would have others.", "The couplings are from the energies of collinear orders, with the relaxed crystal held. 16 runs were made, in cells of up to 72 atoms. The k-meshes have 12 to 24 points.", "The Curie–Weiss temperature is much rougher than an ordering temperature, and can have the wrong sign where couplings compete.", "A coupling's neighbours are the number of such pairs that an atom of its first site has, on average.", "With the same couplings, quantum spins S would have mean-field and Curie–Weiss temperatures (S + 1)/S times as large as these classical ones.", "With a U the couplings and magnons may still be too strong. Classical spins order too low, which can hide that in the temperature.", "The remaining notes are on the crystal's structure and ground state.", "In our tests on oxides of divalent Mn or Ni, the gap in r²SCAN with a U was mostly too narrow, by up to 1.8 eV.", "r²SCAN+U can choose the wrong magnetic order, or give one to a crystal that really has none."], "caution": "Some of these results are doubtful; see the notes after them.", "structure": {"cell": {"a": 9.669, "b": 5.541, "c": 7.576, "beta": 109.87}, "sites": [["Li", "4e", 0.078, 0.0644, 0.3154], ["Mn", "4e", 0.4392, 0.2327, 0.371], ["H", "4e", 0.3249, 0.5039, 0.0927], ["S", "4e", 0.2055, 0.5643, 0.5094], ["O", "4e", 0.0961, 0.0831, 0.8662], ["O", "4e", 0.1522, 0.6866, 0.0057], ["O", "4e", 0.2324, 0.0429, 0.1979], ["O", "4e", 0.3471, 0.5627, 0.4703], ["O", "4e", 0.4218, 0.0691, 0.6241]], "relaxed_in": "r²SCAN+U (U = 1.7 eV on Mn)", "starting_structure": "a measured one from the Crystallography Open Database"}, "values": {"neel_temperature_K": 30, "mean_field_temperature_K": 72, "curie_weiss_temperature_K": -68, "model_keeps_the_order": true, "magnon_bandwidth_meV": 7.7, "fastest_magnon_speed_km_per_s": 2.8, "mean_spins_with_what_they_induce_μB": {"Mn": 5.0}, "chief_couplings": [{"pair": "Mn–Mn", "distance_Å": 3.21, "neighbours": 1, "spins": "parallel", "J_meV": 0.28}, {"pair": "Mn–Mn", "distance_Å": 3.52, "neighbours": 1, "spins": "parallel", "J_meV": 0.25}, {"pair": "Mn–Mn", "distance_Å": 3.73, "neighbours": 2, "spins": "opposed", "J_meV": -5.11}, {"pair": "Mn–Mn", "distance_Å": 3.79, "neighbours": 2, "spins": "opposed", "J_meV": -3.98}, {"pair": "Mn–Mn", "distance_Å": 6.12, "neighbours": 2, "spins": "opposed", "J_meV": 0.02}, {"pair": "Mn–Mn", "distance_Å": 6.55, "neighbours": 2, "spins": "opposed", "J_meV": -0.02}]}, "ground_state": {"method": "r²SCAN+U", "program": "dft", "energy_above_hull_meV_per_atom": 0, "magnetic_order": "antiferromagnetic"}, "notes_on_the_results": {"notes": ["They are fitted to E = −Σ J e·e over pairs of unit vectors, so a positive J favours parallel spins. There are 8 couplings, out to 8.5 Å, which take in those of longer bonds. Of the couplings, 2 are too small to tell from none, and taken as none. The fit has no separate term for 3 bonds within that reach. The fit misses the energies by 0.01 meV per spin, where those energies span 18 meV per spin.", "All of one atom's couplings add up to: Mn +18.7 meV. In such a sum each counts as positive where it favours this order. In the model, parallel spins lie 18 meV per spin above this order, with the structure held.", "In the model this order is stable against every small turn, so no spiral, canting or other order lies lower.", "In one direction its order has next to no stiffness, since its layers or chains are hardly coupled or since couplings cancel, and a lone layer or chain of such spins never quite orders. So the Monte Carlo's figure is only an estimate: the temperature at which the order spreads across the finite sample that was simulated, or across one of its layers. Whether and where the real crystal orders would depend on its anisotropy and on quantum fluctuations, which are left out.", "The magnons are from linear spin-wave theory without anisotropy. The long waves' speed in the slowest direction couldn't be settled."]}, "run_times": {"this_property": ["r²SCAN+U single point, 16 runs (spin-polarised): from 12 s to 23 s (both of those: 36 atoms, 24 k-points) on 16 vCPUs (AMD EPYC), summing to 4.7 min.", "UppASD, classical Heisenberg Monte Carlo temperature scan with the model's ground state and spin waves (4 spins and 20 couplings per cell, supercells of some thousands of spins): 34 s on 16 vCPUs (AMD EPYC).", "Together these used 83 vCPU-minutes."]}}